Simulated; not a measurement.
{"material": "amorphous Ga₂O₃", "defect": "Ti in place of Ga", "method": "These results are calculated by density functional theory, in the hybrid HSE06 unless a key names another functional. The film is modelled by 6 periodic cells, with no surface, which were chosen from 8 for a low energy and a wide gap. First the learned potential PET-MAD-S 1.6 quenched them from the melt at about 50 K/ps, with springs to keep hot anions from pairing. r²SCAN then aged each by keeping whichever of over 100 local disturbances lowered it, and r²SCAN+rVV10 relaxed it to zero stress. Plain r²SCAN then relaxed its atoms once more. Each site is a random Ga atom of a cell. The film only relaxes about the defect, and isn't melted or annealed with it, so an impurity that was there during growth may be bonded otherwise. Our plane-wave PAW DFT code relaxed each charge at fixed volume and spin, first in r²SCAN (500 eV) from distorted starts and from the neighbouring charges' structures, and then in HSE06 (450 eV) from the best of those, at the k-point (¼, ¼, ¼), with Γ too for the band edges. Spin–orbit coupling and zero-point motion are left out. Charged cells have Kumagai and Oba's correction, and vertical levels that of Gake et al., both in our own code, with the film's dielectric constants from perturbation theory in r²SCAN, at Γ in one to three of its cells.", "known_error": "In our tests, mostly on vacancies, H and main-group guests in oxides and nitrides, a site's thermodynamic level in HSE06 moved by 0.05 eV in VASP at the same structures (root mean square), by 0.2 in a cell four times as large, and by 0.2 with 60% more starts, which moved a mean of six sites by 0.1. Most hardly moved, and a few by 1 eV or more. Those starts moved HSE06's vertical levels by 0.4 eV, and formation energies in both HSE06 and r²SCAN by 0.2, apart from two sites in Si₃N₄. Where we compared them, HSE06's gaps of such cells lay from about 1.5 eV under measured ones (SiO₂ and AlN) to about 1 over (Nb₂O₅), so whether a level near an edge is in a real film's gap isn't settled.", "check_against_measurements": "In HSE06, eleven vertical levels in amorphous oxides were 0.9 eV from measured absorption, photoemission and detrapping energies (root mean square), which misses our bar of 0.6, though an absorption also has the attraction that these leave out. The error in a change was 1.2 eV, against 2.1 for predicting none. HSE06's thermodynamic levels in two silicate glasses failed against redox potentials in melts: under 80% of pairs were in order, and changes were worse than predicting none. A melt compensates each charge and these cells don't, and the errors follow the defect's charge, by about 1 eV for each unit.", "definitions": "A level is the Fermi level at which two relaxed charges are equal in energy, whatever barrier lies between them. A vertical level keeps the atoms of its first charge, and has no attraction between electron and hole. Each method's edges are its own highest filled and lowest empty levels of the same cell with nothing added. They can be tail states, and they and the film's own traps can lie on the miscoordinated atoms that a fast quench leaves. U is the level at which a charge gains an electron less that at which it loses one. It is given only at sites where every carrier is on or beside the defect, and the spin on the Ti changes in both steps with no bond between anions made or broken, so its mean needn't be the difference of the mean levels. A carrier counts as spread if under about half of it lies in a sphere of 15 atoms' volume. So small a cell can't hold a shallow, hydrogen-like state. A state with no unpaired electron is spin-restricted. Each method has its own state of each charge, which is the lowest that it found, except that one with a spread carrier has to be 0.7 eV lower to count, and one with a carrier trapped elsewhere 0.5 eV. Charges that weren't tried can be lower, as the film itself can trap further carriers. A bond is any contact within 0.45 Å of the covalent radii's sum that no third atom bridges at over 80°. Formation energies have the Fermi level at the method's own valence edge, and exchange atoms with ω-Ti and α-Ga. They leave out what the glass itself gained, where undoing the defect shows a gain. If the Ti held all the change, its formal valence would be the charge plus 3. An atom's spin or share is that in its Voronoi cell.", "charges_tried": ["+1", "0", "−1"], "site": "5 of 6", "place_angstrom": [4.74, 5.57, 3.38], "bonds_of_the_Ga_that_was_there_in_r2scan": "O at 1.86, O at 1.89, O at 1.95, O at 1.99, O at 2.08 Å", "the_host_cells_atoms_by_number_of_bonds_in_r2scan": {"Ga": {"4": 17, "5": 22, "6": 3}, "O": {"2": 1, "3": 54, "4": 8}}, "structure_before_relaxing_made_from_the_r2scan_host": {"lattice_angstrom": [[10.882, 0.037, -0.084], [0.038, 10.499, -0.013], [-0.081, -0.012, 10.532]], "positions_angstrom": {"Ga1": [6.39, 2.27, 8.42], "Ga2": [7.03, 3.82, 4.78], "Ga3": [2.25, 4.35, 4.91], "Ga4": [0.13, 8.71, 8.74], "Ga5": [3.5, 2.39, 10.21], "Ga6": [4.71, 9.32, 2.86], "Ga7": [6.81, 8.85, 5.44], "Ga8": [7.49, 9.39, 2.06], "Ga9": [9.65, 9.71, 4.56], "Ga10": [5.75, 0.45, 0.28], "Ga11": [3.3, 2.16, 6.96], "Ga12": [8.71, 1.4, 6.09], "Ga13": [9.72, 4.22, 1.78], "Ga14": [6.18, 3.78, 1.15], "Ga15": [8.01, 6.52, 3.33], "Ga16": [10.08, 4.19, 5.67], "Ga17": [5.25, 7.58, 8.38], "Ga18": [0.63, 6.13, 3.08], "Ga19": [3.73, 9.44, 6.24], "Ga20": [4.33, 2.37, 3.46], "Ga21": [3.18, 7.29, 1.44], "Ga22": [5.77, 1.2, 5.47], "Ga23": [9.52, 2.74, 8.77], "Ga24": [3.07, 5.84, 9.56], "Ga25": [6.02, 7.25, 0.77], "Ga26": [4.87, 4.76, 6.8], "Ga27": [2.9, 10.19, 8.76], "Ga28": [0.58, 1.2, -0.06], "Ga29": [8.49, 0.08, 9.2], "Ga30": [8.65, 1.69, 1.49], "Ga31": [2.4, 0.4, 1.94], "Ga32": [0.32, 1.85, 3.88], "Ga33": [8.45, 7.88, 9.49], "Ga34": [7.88, 5.08, 9.71], "Ga35": [0.38, 5.89, -0.16], "Ga36": [10.35, 8.97, 1.28], "Ga37": [7.83, 6.4, 6.58], "Ga38": [0.29, 7.05, 6.09], "Ga39": [1.63, 9.01, 3.83], "Ga40": [1.24, 3.59, 8.26], "Ga41": [2.48, 4.13, 1.76], "O42": [3.3, 8.77, 4.62], "O43": [4.2, 0.75, 2.54], "O44": [6.68, 0.57, 9.2], "O45": [1.09, 10.23, 9.18], "O46": [3.31, 4.25, 0.1], "O47": [1.93, 6.86, 0.17], "O48": [5.47, 10.03, 6.07], "O49": [6.59, 7.87, 9.62], "O50": [7.78, 3.4, 8.97], "O51": [6.71, 4.86, 6.34], "O52": [6.95, 1.89, 6.66], "O53": [4.81, 3.92, 2.36], "O54": [4.06, 1.87, 5.28], "O55": [8.02, 7.46, 4.92], "O56": [10.19, 2.4, 2.28], "O57": [9.59, 5.05, 0.06], "O58": [0.23, 2.86, 9.76], "O59": [0.67, 10.34, 1.18], "O60": [6.36, 7.61, 6.83], "O61": [7.96, 3.42, 1.56], "O62": [9.43, 1.32, -0.16], "O63": [10.18, 0.94, 4.99], "O64": [4.86, 3.08, 7.71], "O65": [0.5, 3.53, 4.64], "O66": [2.97, 9.03, 2.12], "O67": [3.84, 8.72, 7.99], "O68": [7.64, 7.46, 1.82], "O69": [0.21, 8.63, 5.06], "O70": [11.5, 7.93, 2.47], "O71": [10.33, 7.66, 10.18], "O72": [4.34, 5.92, 8.11], "O73": [3.88, 0.43, 10.1], "O74": [8.68, 3.15, 5.12], "O75": [9.2, 9.07, 8.25], "O76": [1.01, 7.71, 7.57], "O77": [4.12, 4.98, 5.07], "O78": [0.69, 4.83, 1.65], "O79": [2.37, 3.75, 6.66], "O80": [9.24, 1.18, 7.84], "O81": [6.21, 2.33, 4.04], "O82": [9.22, -0.9, 2.78], "O83": [6.7, 5.23, 3.6], "O84": [2.81, 5.82, 2.65], "O85": [6.5, 5.37, 0.25], "O86": [10.45, 3.56, 7.34], "O87": [1.27, 6.02, 4.84], "O88": [5.7, 9.27, 1.15], "O89": [4.94, 7.18, 2.47], "O90": [2.6, 3.2, 3.38], "O91": [2.5, 2.25, 8.68], "O92": [1.51, 0.41, 3.61], "O93": [8.66, 9.34, 0.27], "O94": [6.35, 9.35, 3.68], "O95": [9.68, 5.94, 6.08], "O96": [2.8, 0.35, 7.02], "O97": [7.14, 0.73, 1.64], "O98": [4.34, 7.11, -0.1], "O99": [8.36, 6.29, 8.43], "O100": [9.62, 5.59, 3.08], "O101": [5.41, 2.44, 10.53], "O102": [2.17, 1.97, 0.94], "O103": [1.34, 5.28, 8.9], "O104": [8.18, 10.11, 5.59], "Ti105": [4.74, 5.57, 3.38]}}, "gap_in_hse06_ev": 3.75, "gap_in_r2scan_ev": 2.52, "levels": [{"charges": "+1/0", "above_valence_edge_in_hse06_ev": 3.45, "below_conduction_edge_in_hse06_ev": 0.3, "above_valence_edge_in_r2scan_ev": 2.88}, {"charges": "0/−1", "above_valence_edge_in_hse06_ev": null, "below_conduction_edge_in_hse06_ev": null, "notes_on_hse06": ["Here there is no value, as a carrier is spread over the cell at charge −1."]}], "vertical_levels": [{"from_charge": "0", "to_charge": "+1", "above_valence_edge_in_hse06_ev": 2.01, "below_conduction_edge_in_hse06_ev": 1.74}], "states_in_hse06": [{"charge": "+1", "unpaired_electrons": 0, "lowest_of_the_charges_tried_at_fermi_levels": "below 3.45 eV", "formation_energy_in_r2scan_ev": -5.11, "correction_included_in_hse06_ev": 0.18, "bonds_of_the_added_Ti": "O at 1.76, O at 1.89, O at 1.93, O at 1.97, O at 2.00 Å", "unpaired_electrons_tried_in_either_method": [0], "starts": {"HSE06": 1, "r²SCAN": 7}, "largest_force_ev_per_angstrom": 0.014, "relaxed_positions_of_atoms_that_moved_over_0.15_angstrom": {"Ga6": [4.81, 9.43, 2.74], "Ga18": [0.47, 6.16, 3.13], "Ga21": [3.04, 7.36, 1.48], "O42": [3.05, 8.56, 4.83], "O48": [5.35, 9.96, 5.93], "O69": [0.07, 8.54, 5.04], "O84": [2.96, 5.85, 2.61], "O89": [5.11, 7.18, 2.7], "O98": [4.31, 7.03, 0.14]}}, {"charge": "0", "unpaired_electrons": 1, "carriers": "on or beside the defect", "lowest_of_the_charges_tried_at_fermi_levels": "above 3.45 eV", "formation_energy_in_r2scan_ev": -2.23, "bonds_of_the_added_Ti": "O at 1.92, O at 1.92, O at 2.02, O at 2.09, O at 2.12 Å", "atoms_with_most_spin": [{"atom": "Ti105", "spin": 0.91}], "other_minima": [{"uncorrected_energy_over_this_in_hse06_ev": 0.77, "unpaired_electrons": 1, "carriers": "some spread over the cell"}], "unpaired_electrons_tried_in_either_method": [1], "starts": {"HSE06": 2, "r²SCAN": 7}, "largest_force_ev_per_angstrom": 0.026, "relaxed_positions_of_atoms_that_moved_over_0.15_angstrom": {"Ga6": [4.77, 9.4, 2.7], "O42": [3.08, 8.59, 4.76], "O48": [5.36, 9.99, 5.93]}}, {"charge": "−1", "unpaired_electrons": 2, "carriers": "some spread over the cell", "bonds_of_the_added_Ti": "O at 1.91, O at 1.92, O at 2.02, O at 2.09, O at 2.11 Å", "atoms_with_most_spin": [{"atom": "Ti105", "spin": 0.92}], "other_minima": [{"uncorrected_energy_over_this_in_hse06_ev": 0.7, "unpaired_electrons": 0}], "unpaired_electrons_tried_in_either_method": [0, 2], "starts": {"HSE06": 4, "r²SCAN": 12}, "largest_force_ev_per_angstrom": 0.047, "relaxed_positions_of_atoms_that_moved_over_0.15_angstrom": {"O42": [3.17, 8.65, 4.7]}}]}